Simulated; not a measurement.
{"formula": "CsSmSiS4", "space_group": "P2_12_12_1", "property": "surface energy and band edges", "of": {"face": "(0 1 1)", "termination": "half a plane of S, with half a plane of Sm at 0.96 Å, S at 1.15 Å, Si at 1.57 Å, half a plane of S at 1.90 Å and S at 2.00 Å beneath it as cut"}, "method": {"name": "r²SCAN+rVV10 on a slab, with HSE06 for the band edges that are marked so", "program": "our DFT code", "known_error": "In our tests on ten faces, ionisation energies were on average 0.4 eV off in HSE06 and 0.8 in r²SCAN, and up to 1.1 and 1.7 too low (MgO), and seven faces' affinities 0.3 and 0.4 eV off on average, and up to 0.9 and 1.2; the surface energy is untested."}, "notes": ["The band edges are the crystal's own, and leave out the face's states in the gap.", "The cut isn't flat, but goes round some atoms.", "The cut breaks 8.3 Cs–S (3.43 to 3.65 Å) and 5.0 Sm–S (2.86 to 3.02 Å) bonds per nm², for the two new faces together.", "The band edges leave out the 4f levels of Sm, which may really lie in the gap and set the ionisation energy or the affinity.", "The slab is bare and stoichiometric. A learned potential (PET-OMat) chose its cut and starting positions, from which r²SCAN+rVV10 relaxed it, with its middle held. A reconstruction may have been missed.", "The remaining notes are on the crystal's structure and ground state.", "Sm is calculated as trivalent, with its 4f electrons held in the core, so their moment and levels are left out. Its PAW file is pslibrary's, regenerated with an added f projector that was set by agreement with VASP.", "Sm's empty 4f level may really lie below the conduction band, and narrow the gap.", "The gap in r²SCAN+rVV10 is usually too narrow, unless a real 4f level lies inside it."], "structure": {"cell": {"a": 6.378, "b": 6.708, "c": 17.629}, "sites": [["Cs", "4a", -0.0032, 0.0098, 0.0325], ["Sm", "4a", 0.2069, 0.5164, 0.728], ["Si", "4a", 0.2109, 0.0182, 0.3353], ["S", "4a", 0.0517, 0.5147, 0.0933], ["S", "4a", 0.0698, 0.7489, 0.8564], ["S", "4a", 0.1061, 0.246, 0.8482], ["S", "4a", 0.1181, 0.0651, 0.221]], "relaxed_in": "r²SCAN+rVV10", "starting_structure": "a measured one from the Crystallography Open Database", "slab": {"atoms": 84, "thickness_A": 18.8, "surface_cell": {"a": 6.38, "b": 18.86, "gamma": 90.0}}}, "values": {"surface_energy_J_per_m2": 0.41, "ionisation_energy_eV": 6.03, "electron_affinity_eV": 2.87, "ionisation_energy_hse06_eV": 6.42, "electron_affinity_hse06_eV": 2.6, "gap_at_face_eV": 2.88, "filled_surface_states_above_valence_top_eV": 0.28, "tensile_surface_stress_averaged_over_directions_N_per_m": 0.1, "outer_atoms_move_out_from_slab_middle_A": {"S": -0.1}}, "ground_state": {"method": "r²SCAN+rVV10", "program": "our DFT code", "energy_above_hull_meV_per_atom": 0, "magnetic_order_without_4f_moments": "none"}, "run_times": {"this_property": ["The learned potential PET-OMat, first guess at the structure, which DFT may not use (28 atoms): 7 s on 4 vCPUs (Intel Xeon).", "The learned potential PET-OMat, screening and relaxations of candidate slabs, 4 runs: from 1.9 min (at most 128 atoms, 1 face) to 9.3 min (at most 128 atoms, 14 faces) on 16 vCPUs (AMD EPYC), summing to 18 min.", "Our DFT code, r²SCAN+rVV10 relaxation in a fixed cell (28 atoms, 9 k-points, cell with vacuum, 4 steps): 66 s on 4 vCPUs (Intel Xeon 6975P-C).", "Our DFT code, r²SCAN+rVV10 relaxation in a fixed cell, 6 runs (cell with vacuum): from 25 s (56 atoms, 9 k-points, 2 steps) to 1.7 min (84 atoms, 3 k-points, 6 steps) on 16 vCPUs, summing to 6.0 min.", "Our DFT code, r²SCAN+rVV10 single point, 3 runs (28 atoms): from 32 s (4 k-points, cell with vacuum) to 73 s (12 k-points, cell with vacuum) on 4 vCPUs (Intel Xeon), summing to 2.5 min.", "Our DFT code, r²SCAN+rVV10 single point, 9 runs: from 24 s (28 atoms, 32 k-points) to 2.3 min (84 atoms, 8 k-points, cell with vacuum) on 16 vCPUs (Intel Xeon), summing to 9.8 min.", "Our DFT code, r²SCAN+rVV10 single point with band energies, 3 runs (cell with vacuum): from 1.7 min (56 atoms, 12 k-points, bands at 16 k-points) to 2.9 min (84 atoms, 8 k-points, bands at 10 k-points) on 16 vCPUs (Intel Xeon), summing to 7.4 min.", "Our DFT code, r²SCAN+rVV10 single point with band energies, 2 runs (28 atoms, bands at 1 k-point): 29 s (8 k-points) and 38 s (12 k-points) on 4 vCPUs (Intel Xeon).", "Our DFT code, HSE06 single point with band energies (28 atoms, 8 k-points, bands at 2 k-points): 2.1 min on 32 vCPUs (Intel Xeon).", "Our DFT code, HSE06 single point (28 atoms, 4 k-points, cell with vacuum): 2.7 min on 16 vCPUs (Intel Xeon).", "Our DFT code, HSE06 single point (56 atoms, 2 k-points, cell with vacuum): 34 min on 32 vCPUs (Intel Xeon).", "Together these used 31 vCPU-hours.", "These runs were for 4 cuts of its faces together."]}}